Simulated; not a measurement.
{"step": "AlH3(N(CH3)3)* → AlH2(N(CH3)3)* + H*", "covered_by": "CO*, 4 in the cell, or 4.3 a nm²", "face": "NiAl(110)", "about": "Part of a network of reactions for the thermal atomic layer deposition of NiAl on itself. The slab was cut from the crystal at rev-vdW-DF2's lattice (a = 2.881 Å), and is 6.2 Å thick, with its lowest 50% of atoms held and Al and Ni outermost. In rev-vdW-DF2 it had the lowest surface energy of 8 endings of 5 low-index faces that aren't polar, each in its smallest cell, at chemical potentials midway between those of the film's equilibria with its two neighbouring solids. In rev-vdW-DF2's tests of this slab with Cl, CO and an adatom, a finer k-mesh than the energies' moved an energy of adsorption by up to 0.02 eV (1.2%), a wider cell (where the site was the same) by 0.01 eV (1.1%), and more held layers by 0.04 eV (2.9%), where the percentages are of those energies' mean size.", "method": "Plane-wave PAW DFT in our DFT code. rev-vdW-DF2 made the structures and vibrations, from starts that learned potentials proposed, and r²SCAN+rVV10, optB88-vdW and RPBE are single points on those structures. optB88-vdW is close kin to rev-vdW-DF2, so their agreement shows little. RPBE has no dispersion, so it binds large fragments too weakly, to the slab and to each other. A star marks what is adsorbed. Energies are electronic, with no zero-point energy unless they say so. PET-MAD ran with D3 dispersion. The slab is Al32Ni32, with its lowest 32 atoms held, in a cell of 0.94 nm² by 25 Å, with a dipole correction. Its k-mesh is 2×2 shifted for structures and 3×3 for energies, which are extrapolated from a Gaussian smearing of 0.2 eV. Each energy had a search for lower electronic states. rev-vdW-DF2's also tested for a magnet, and the other methods have spin only where it found one. In a bond or a structure the slab's atoms are marked (s) and the layer's (l), and z is from the slab's highest atom under the layer alone. Atoms count as bonded within 1.22 times the sum of their covalent radii plus 0.1 Å, and hollows of different stacking aren't told apart. Wavenumbers are with the slab held still, so by the reduced mass the stretch of a bond to one of its atoms is too low, by up to about half where that atom is much the lighter. The layer is held still too, so the stretch of a heavy atom's bond to one of its light atoms can be several times too low. The layer's copies are spectators, and whatever the equation names is added to them. Every structure has that same count, which stay whole on the slab but are arranged anew, and its energy is taken against the layer alone, as its own search arranged it, which needn't be the lowest way. What is added can squeeze the spectators into the rest of a small cell, which can cost more than on a wide face at this coverage. Only a metal atom that is added, bare or in a complex, may bond to spectators, and not if one of its ligands is their like. Any other bond to one counts as another species, and so as another step. Whether such a layer would form, or last at a process's temperature, isn't tested here. Each reactant and product is at its lowest found, in a cell of its own with the whole layer. But AlH3(N(CH3)3)* was sought by landing the free molecule, so a lower form may lie behind a barrier. A path may pass through such a form, and the values still count from the given one.", "the_layer_alone_in_rev-vdW-DF2": {"copies_by_their_bonds": {"C to 1 Ni": 4}}, "search": "The learned potential PET-MAD began 18 scans and 40 guesses with the bonds half made, tried tops in 64 further arrangements of the spectators, and refined the lowest. DFT tried 3 of its lowest paths, and a lower one may exist. Moves between sites, of the spectators too, are taken to be faster than the step.", "known_errors": ["Against 15 barriers of small molecules on Ru, Rh, Ir and NiAl, derived from measurements (three are those of functionals that match molecular beams, one of them RPBE), the mean absolute error was 0.41 eV (46% of the mean size) in rev-vdW-DF2, 0.50 (55%) in r²SCAN+rVV10, 0.35 (39%) in optB88-vdW and 0.16 (18%) in RPBE. On average rev-vdW-DF2 put the 7 from the gas 0.56 eV (77%) too low, the 5 splittings on the surface 0.29 eV (31%) too low and the 3 recombinations 0.28 eV (22%) too high. In rev-vdW-DF2, 29 differences between them of over 0.2 eV (0.87 on average) were 58% off, and 86% had the right sign. So rev-vdW-DF2 missed our pass mark (0.2 eV and 25%, with differences under 50% off and 85% right in sign). RPBE met it. Trends between faces are barely tested. No measured case had a halogen, a precursor or a large ligand, or was on Mo or a silicide.", "In all 26 whole reactions that were checked against tabulated enthalpies (of metal halides, carbonyls and RuO₄), all four methods put the way from the gaseous precursor to the film too far uphill, by a mean 1.6 to 1.9 eV a molecule (47% to 57% of the mean size). Their spread doesn't show this error, and how it's shared among the steps is unknown.", "That check is of clean faces. Among spectators only two values were checked, water's binding among O on Ru and CO's barrier to burning among O on Rh (with 0.44 of a layer, against the measured 0.5), and the mean absolute error was 0.18 eV (20% of the mean size) in rev-vdW-DF2, 0.33 (37%) in r²SCAN+rVV10, 0.18 (21%) in optB88-vdW and 0.27 (30%) in RPBE. These are too few for a pass.", "A lower arrangement may exist. A fragment that is no step's reactant has seldom had such a start.", "Of 161 random states and tops on covered faces, a search twice as long from another seed found one lower by over 0.1 eV for 29 (18%), by 1.12 eV at most, and only a higher one for 25. It found one for 1 of the 2 that had none.", "In 14 random cases with no spin in the narrower cells, VASP's r²SCAN+rVV10 gave the saddles' heights over their two ends within 0.008 eV of this program's on average (1.0% of their mean size), and 0.04 eV at worst."], "outcome": "The top is a saddle that was converged on DFT's forces, with a negative curvature along its mode. DFT relaxations from its two sides gave the structures before and after it. Those could stop at 0.05 eV/Å, so either may be a shelf and no true minimum.", "top_above_the_reactants_eV": {"covered": {"rev-vdW-DF2": 0.11, "r²SCAN+rVV10": 0.02, "optB88-vdW": 0.16, "RPBE": 0.12, "range": "0.14 eV, 137% of their mean size (0.14 eV without RPBE)"}, "clean": {"rev-vdW-DF2": 0.1, "r²SCAN+rVV10": 0.09, "optB88-vdW": 0.12, "RPBE": 0.1}}, "top_above_the_free_molecule_eV": {"covered": {"rev-vdW-DF2": -1.96, "r²SCAN+rVV10": -2.42, "optB88-vdW": -1.87, "RPBE": -0.71, "range": "1.71 eV, 98% of their mean size (0.55 eV without RPBE)", "signs": "agree"}, "clean": {"rev-vdW-DF2": -1.85, "r²SCAN+rVV10": -2.26, "optB88-vdW": -1.71, "RPBE": -0.95}}, "rise_of_the_top_from_the_clean_face_eV": {"rev-vdW-DF2": -0.12, "r²SCAN+rVV10": -0.17, "optB88-vdW": -0.16, "RPBE": 0.24, "range": "0.41 eV, 238% of their mean size (0.05 eV without RPBE)", "signs": "differ, but only by RPBE's"}, "entrance": "PET-MAD pressed the molecule through the layer onto the slab and lifted it off in several ways, and DFT relaxed only the highest point of the lowest one or two, with the height of its centre held and springs that keep its bonds from stretching far, which can raise it. A point whose layer then moved by over 0.8 Å is passed over, so the easiest way in may be lower. It lay 3.5 Å from the slab, and at -0.34 eV against the free molecule in rev-vdW-DF2. So no clear barrier over the gas was seen, but the potential may hide one further in. The layer moved by up to 0.3 Å in that relaxation, so a point further in may lie higher.", "rates": {"about": "By transition-state theory, at kT/h over the highest in free energy of the top and the two sides, with no tunnelling, diffusion or count of equivalent paths. Where two fragments meet, a constant is per site, and is to be multiplied by both coverages. The adsorbate's atoms vibrate harmonically on a rigid slab, with imaginary modes and those under 50 cm⁻¹ raised to that, which understates the entropy of what is loosely bound. They leave out the layer's own vibrations and the entropy of its arrangements. The products apart have no energy here, so no rise to them is counted.", "°C": [200, 300, 400], "forward": {"rev-vdW-DF2_zero_point_change_to_the_top_eV": -0.05, "rev-vdW-DF2_prefactor_over_the_top_at_300_°C_per_s": "5.2e+12", "log10_rate_constant_per_s": {"rev-vdW-DF2": [12.0, 12.2, 12.3], "r²SCAN+rVV10": [12.9, 12.9, 12.9], "optB88-vdW": [11.5, 11.7, 11.9], "RPBE": [11.9, 12.0, 12.2], "range": [1.4, 1.2, 1.0], "range_without_RPBE": [1.4, 1.2, 1.0]}}, "from_the_gas": {"about": "Of an ideal gas that is trapped at every collision, and then either leaves or takes this step, on 15 sites a nm². It assumes a free way to where the path begins, which may be a ready hole in the layer, so the real chance may be orders of magnitude lower.", "collisions_per_site_and_s_at_10_Pa": [8600.0, 7800.0, 7200.0], "log10_chance_per_collision_if_the_way_in_is_free": {"rev-vdW-DF2": [0.0, 0.0, 0.0], "r²SCAN+rVV10": [0.0, 0.0, 0.0], "optB88-vdW": [0.0, 0.0, 0.0], "RPBE": [0.0, 0.0, -0.2], "range": [0.0, 0.0, 0.2], "range_without_RPBE": [0.0, 0.0, 0.0]}}}, "in_rev-vdW-DF2": {"apart": {"AlH3(N(CH3)3)*": "Al to 2 Al and 2 Ni; H to 1 Ni (×2)"}, "along_the_path": {"before": {"eV_against_the_top_on_the_structures_mesh": -0.05, "parting_Al1–H15_Å": 1.79, "bonded": "Al to 2 Al and 2 Ni; H to 1 Ni (×2); H to 1 Al"}, "top": {"eV_against_the_top_on_the_structures_mesh": 0.0, "parting_Al1–H15_Å": 2.34, "bonded": "Al to 2 Al and 2 Ni; H to 1 Al and 1 Ni; H to 1 Al; H to 1 Ni"}, "after": {"eV_against_the_top_on_the_structures_mesh": -0.12, "parting_Al1–H15_Å": 2.97, "bonded": "Al to 2 Al and 2 Ni; H to 1 Al and 2 Ni; H to 1 Al; H to 1 Ni"}}, "at_the_top": {"bonds_to_the_slab_Å": {"Al1–Ni(s)": [2.32, 2.36], "Al1–Al(s)": [2.62, 2.86], "H15–Ni(s)": [1.55], "H15–Al(s)": [2.01], "H16–Al(s)": [1.87], "H17–Ni(s)": [1.59]}, "own_bonds_Å": {"Al1–N6": 2.01, "C2–N6": 1.49, "N6–C7": 1.49, "N6–C11": 1.49, "Al1–H16": 1.7, "Al1–H17": 1.78}, "bader_charge_e": 0.25, "bader_charges_e": {"Al1": 1.96, "C2": 0.27, "N6": -1.16, "C7": 0.28, "C11": 0.28}, "work_function_eV": {"the_layer_alone": 5.25, "with_it": 3.25}, "wavenumbers_cm-1": "249i 46 56 77 142 169 171 231 266 275 290 294 384 388 404 414 508 539 712 795 940 968 971 1035 1080 1084 1162 1220 1221 1222 1395 1396 1424 1427 1429 1436 1451 1455 1459 1474 1506 1578 2935 2938 2942 3020 3021 3025 3048 3049 3054", "to_the_nearest_spectators_Å": ["H4–O(l) 2.58", "H17–C(l) 2.70", "H16–C(l) 2.76"], "structure_Å": "Al1 0.00 0.00 1.66; C2 1.90 -0.23 3.79; H3 2.23 0.79 3.56; H4 2.42 -0.94 3.13; H5 2.14 -0.48 4.84; N6 0.42 -0.34 3.59; C7 -0.26 0.69 4.43; H8 -0.01 0.53 5.48; H9 0.06 1.69 4.11; H10 -1.35 0.61 4.29; C11 -0.04 -1.70 3.97; H12 -1.12 -1.79 3.80; H13 0.48 -2.45 3.36; H14 0.18 -1.88 5.04; H15 -1.61 -1.61 1.08; H16 -1.42 0.92 1.78; H17 1.01 1.45 1.46; Al(s) -1.57 1.19 -0.06; Al(s) 1.87 -1.24 -0.13; Ni(s) 1.05 1.17 -0.10; Ni(s) -0.65 -1.34 -0.12; Al(s) -3.17 -1.26 -0.13; O(l) 3.09 -3.43 2.94; C(l) 2.75 3.49 1.76; C(l) -2.31 3.53 1.75"}}, "run_times": ["a search for a fragment's layers with the learned potential PET-MAD (104 atoms): 2,151 s on 16 vCPUs (AMD EPYC).", "anneals by molecular dynamics, and relaxations with a learned potential, and not DFT (72 atoms): 95 s on one shared H100.", "relaxations with a learned potential, and not DFT (72 atoms): 1 s on one shared H100.", "rev-vdW-DF2 relaxation of a slab in our DFT code, 5 runs (72 atoms): 40 to 145 s each on 16 vCPUs (AMD EPYC).", "rev-vdW-DF2 single point on a slab in our DFT code, with a search for lower electronic states, 4 runs (72 to 89 atoms): 35 to 346 s each on 16 vCPUs (AMD EPYC, Intel Xeon).", "a search for a fragment's poses with the learned potential PET-MAD (81 atoms): 918 s on 16 vCPUs (AMD EPYC).", "a search for a step's saddles with the learned potential PET-MAD, 2 runs (81 to 89 atoms): 377 to 1,784 s each on 16 vCPUs (AMD EPYC, Intel Xeon).", "a search for a fragment's poses among spectators with the learned potential PET-MAD (89 atoms): 847 s on 16 vCPUs (AMD EPYC).", "rev-vdW-DF2 search for a saddle and its ends in our DFT code, with the learned potential PET-MAD choosing the steps (89 atoms): 457 s on 16 vCPUs (AMD EPYC).", "r²SCAN+rVV10 single point on a slab in our DFT code, with a search for lower electronic states, 2 runs (72 to 89 atoms): 113 to 174 s each on 16 vCPUs (AMD EPYC, Intel Xeon).", "optB88-vdW single point on a slab in our DFT code, with a search for lower electronic states, 2 runs (72 to 89 atoms): 66 to 130 s each on 16 vCPUs (Intel Xeon).", "RPBE single point on a slab in our DFT code, with a search for lower electronic states, 2 runs (72 to 89 atoms): 25 to 54 s each on 16 vCPUs (AMD EPYC, Intel Xeon).", "rev-vdW-DF2 force constants of an adsorbate by finite differences in our DFT code, 3 runs (89 atoms): 402 to 594 s each on 16 vCPUs (AMD EPYC, Intel Xeon)."]}